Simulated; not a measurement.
{"formula": "MgTi", "space_group": "Cmme", "property": "relaxed structure and formation energy", "method": {"name": "r²SCAN", "program": "dft", "known_error": "On alloys and other crystals with few anions or none in our tests, it missed measured formation enthalpies by 0.05 eV per atom and volumes by 1.5% on average. Its competing phases and elements may have used one too. Put on one zero, their energies agreed within 0.13 meV per atom in nine of ten, but about one magnetic run in fifty ended in another state."}, "notes": ["The hull is built from a list of measured and predicted phases of these elements, in the same method. Most of those were relaxed by a learned potential and then loosely by DFT, which in a few left the potential's cell as it was.", "In our tests the cohesive energies of 22 transition metals missed by 0.4 eV per atom on average, and a compound carries its elements' errors in proportion.", "The states at the Fermi level are averaged over about 0.1 eV.", "The formation energy is relative to hcp Mg and ω-Ti (lower in r²SCAN than its usual form)."], "structure": {"cell": {"a": 4.03, "b": 4.128, "c": 9.349}, "sites": [["Mg", "4g", 0, 0.25, 0.1343], ["Ti", "4g", 0, 0.25, 0.6036]], "relaxed_in": "r²SCAN", "before_relaxation": {"source": "a calculated one from the Alexandria database", "space_group": "Cmme", "cell": {"a": 3.847, "b": 4.337, "c": 9.382}, "sites": [["Mg", "4g", 0, 0.25, 0.1355], ["Ti", "4g", 0, 0.25, 0.6027]]}}, "values": {"formation_energy_eV_per_atom": 0.028, "energy_above_hull_meV_per_atom": 28, "cohesive_energy_eV_per_atom": 3.17, "band_gap_eV": 0.0, "states_at_fermi_level_per_eV_per_atom": 0.5, "unenhanced_sommerfeld_coefficient_mJ_per_K2_per_mol_of_atoms": 1.19, "density_g_per_cm3": 3.08, "volume_Å3_per_atom": 19.44, "magnetic_order": "none", "dimensions_of_bonding": 3, "is_polar": false, "nearest_neighbours_Å": {"Ti–Ti": 2.8, "Mg–Mg": 2.88}, "neighbours": {"Mg": "8 Mg (4 at 2.88, 2 at 3.22 and 2 at 3.25 Å) and 4 Ti (2 at 3.17 and 2 at 3.20 Å) [cuboctahedron]", "Ti": "8 Ti (2 at 2.80, 2 at 2.83 and 4 at 2.88 Å) and 4 Mg (2 at 3.17 and 2 at 3.20 Å) [cuboctahedron]"}, "lowest_mixture_of_other_formulas": [{"formula": "Mg", "share_of_atoms": 0.5}, {"formula": "Ti", "share_of_atoms": 0.5}], "energy_above_that_mixture_meV_per_atom": 28}, "notes_on_the_results": {"notes": ["DFT reaches this structure both by itself and after a learned potential has taken the relaxation's first steps. No distortion of lower symmetry was looked for, except any that an order of spins or orbitals brings, so the crystal may be unstable against one.", "Learned potentials relaxed some other structures of this formula and put them higher, and DFT didn't calculate them, so one may still be lower. The nearest are in space groups Pmmn, Amm2 and P2_1/m, and are estimated to lie about 45, 70 and 90 meV per atom higher.", "The relaxed crystal is itself among the listed phases, one from Alexandria.", "No lower state came from starting with parallel spins."]}, "run_times": {"relaxation_and_ground_state": ["The learned potential PET-MAD, first guess at the structure, which DFT may not use (4 atoms): 11 s on 4 vCPUs (Intel Xeon).", "r²SCAN single point, 5 runs (4 atoms): from 4 s (128 k-points, spin-polarised) to 14 s (588 k-points, spin-polarised, light settings) on 4 vCPUs (AMD EPYC), summing to 46 s.", "r²SCAN relaxation, 2 runs (4 atoms): 6 s (216 k-points, 5 steps) and 11 s (484 k-points, 6 steps) on 4 vCPUs.", "r²SCAN relaxation (4 atoms, 2,880 k-points, 12 steps): 19 s on 16 vCPUs (AMD EPYC).", "r²SCAN single point with band energies (4 atoms, 588 k-points, bands at 451 k-points): 13 s on 4 vCPUs (Intel Xeon 6975P-C).", "Together these used 11 vCPU-minutes."]}}